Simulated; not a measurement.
{"formula": "AgCuSbTe3", "space_group": "P2_1/m", "property": "relaxed structure and formation energy", "method": {"name": "r²SCAN+rVV10", "program": "dft"}, "notes": ["The values with spin–orbit coupling rest on a further run, with no atom moved. All the others leave it out.", "The hull is built from a list of measured and predicted phases of these elements, in the same method. Most of those were relaxed by a learned potential and then loosely by DFT, which in a few left the potential's cell as it was.", "In our tests the cohesive energies of 22 transition metals missed by 0.4 eV per atom on average, and a compound carries its elements' errors in proportion.", "The states at the Fermi level are averaged over about 0.1 eV.", "A label such as Te1 counts that element's sites, in the structure's order.", "The formation energy is relative to fcc Ag, fcc Cu, rhombohedral Sb and trigonal Te.", "Our list of phases has no other structure of this formula, so none was compared."], "structure": {"cell": {"a": 8.36, "b": 4.294, "c": 8.974, "beta": 96.44}, "sites": [["Ag", "2e", 0.1463, 0.25, 0.1573], ["Cu", "2e", 0.575, 0.25, 0.4915], ["Sb", "2e", 0.6479, 0.25, 0.1836], ["Te", "2e", 0.0985, 0.25, 0.841], ["Te", "2e", 0.2555, 0.25, 0.4686], ["Te", "2e", 0.6155, 0.25, 0.8583]], "relaxed_in": "r²SCAN+rVV10", "before_relaxation": {"source": "a calculated one from the Alexandria database", "space_group": "P2_1/m", "cell": {"a": 8.511, "b": 4.363, "c": 8.98, "beta": 95.03}, "sites": [["Ag", "2e", 0.1457, 0.25, 0.1638], ["Cu", "2e", 0.5749, 0.25, 0.4929], ["Sb", "2e", 0.646, 0.25, 0.1804], ["Te", "2e", 0.1025, 0.25, 0.8465], ["Te", "2e", 0.2582, 0.25, 0.4745], ["Te", "2e", 0.6149, 0.25, 0.8528]]}}, "values": {"formation_energy_eV_per_atom": -0.051, "energy_above_hull_meV_per_atom": 48, "cohesive_energy_eV_per_atom": 2.99, "band_gap_eV": 0.0, "states_at_fermi_level_per_eV_per_atom": 0.42, "unenhanced_sommerfeld_coefficient_mJ_per_K2_per_mol_of_atoms": 0.98, "density_g_per_cm3": 7.01, "volume_Å3_per_atom": 26.68, "magnetic_order": "none", "formation_energy_with_spin_orbit_eV_per_atom": -0.046, "band_gap_with_spin_orbit_eV": 0.0, "states_at_fermi_level_with_spin_orbit_per_eV_per_atom": 0.42, "dimensions_of_bonding": 3, "is_polar": false, "nearest_neighbours_Å": {"Cu–Cu": 2.5, "Cu–Te": 2.58, "Ag–Te": 2.82, "Cu–Sb": 2.9, "Sb–Te": 2.9}, "neighbours": {"Ag": "6 Te at 2.82 to 2.97 Å [AgTe₆ octahedron, angles 84 to 98°]", "Cu": "2 Cu at 2.50 Å, 4 Te (2 at 2.58, 1 at 2.66 and 1 at 3.27 Å) and 1 Sb at 2.90 Å [CuTe₄, all to one side, with angles of 82, 94, 113 and 123°]", "Sb": "1 Cu at 2.90 Å and 5 Te (1 at 2.90, 2 at 3.04 and 2 at 3.07 Å)", "Te1": "3 Ag (1 at 2.82 and 2 at 2.97 Å) and 2 Sb at 3.04 Å", "Te2": "3 Cu (2 at 2.58 and 1 at 2.66 Å) and 1 Ag at 2.84 Å", "Te3": "3 Sb (1 at 2.90 and 2 at 3.07 Å), 2 Ag at 2.94 Å and 1 Cu at 3.27 Å"}, "lowest_mixture_of_other_formulas": [{"formula": "AgSb6Te10", "space_group": "R-3m", "share_of_atoms": 0.472, "formation_energy_eV_per_atom": -0.124, "structure_is_by_analogy": true}, {"formula": "Ag2Te", "space_group": "P2_1/c", "share_of_atoms": 0.208, "formation_energy_eV_per_atom": -0.081, "structure_is_from": "the Materials Project"}, {"formula": "CuTe", "space_group": "Pmmn", "share_of_atoms": 0.194, "formation_energy_eV_per_atom": -0.069, "structure_is_from": "the Materials Project"}, {"formula": "Cu5Te4", "space_group": "Pmm2", "share_of_atoms": 0.125, "formation_energy_eV_per_atom": -0.076, "structure_is_from": "our own calculations"}], "energy_above_that_mixture_meV_per_atom": 48}, "notes_on_the_results": {"notes": ["DFT reaches this structure both by itself and after a learned potential has taken the relaxation's first steps. No distortion of lower symmetry was looked for, except any that an order of spins or orbitals brings, so the crystal may be unstable against one.", "Through its 6 Te, Ag shares edges with 4 Ag, 2 Cu and 4 Sb, and corners with 1 Cu and 4 Sb. Through its 4 Te, Cu shares edges with 2 Ag and 2 Cu, and corners with 1 Ag, 2 Cu (Cu–Te–Cu 113°) and 3 Sb. Through its 5 Te, Sb shares edges with 4 Ag and 4 Sb, and corners with 4 Ag and 3 Cu.", "No lower state came from starting with parallel spins."], "on_the_method": {"known_error": "On compounds with a large volume per atom in our tests, it missed measured formation enthalpies by 0.06 eV per atom and volumes by 1.7% on average. Its competing phases and elements may have used any of our builds. Put on one zero, their energies agreed within 0.13 meV per atom in nine of ten, but about one magnetic run in fifty ended in another state."}}, "run_times": {"relaxation_and_ground_state": ["The learned potential PET-MAD, first guess at the structure, which DFT may not use (12 atoms): 14 s on 4 vCPUs (AMD EPYC).", "r²SCAN+rVV10 single point, 2 runs (12 atoms, spin-polarised): 22 s (36 k-points) and 24 s (32 k-points) on 4 vCPUs (Intel Xeon).", "r²SCAN+rVV10 single point, 4 runs (12 atoms): from 8 s (108 k-points, light settings) to 21 s (108 k-points, spin-polarised, light settings) on 16 vCPUs, summing to 53 s.", "r²SCAN+rVV10 relaxation, 3 runs (12 atoms): from 10 s (48 k-points, 5 steps) to 46 s (120 k-points, 13 steps) on 16 vCPUs (AMD EPYC), summing to 75 s.", "r²SCAN+rVV10 single point with band energies (12 atoms, 150 k-points, bands at 221 k-points): 21 s on 16 vCPUs (AMD EPYC).", "r²SCAN+rVV10 single point with density of states (12 atoms, 72 k-points, 576-point k-mesh for the density of states): 15 s on 16 vCPUs (AMD EPYC).", "r²SCAN+rVV10+SOC single point with density of states (12 atoms, 72 k-points, 576-point k-mesh for the density of states): 65 s on 16 vCPUs (Intel Xeon).", "Together these used 65 vCPU-minutes."]}}